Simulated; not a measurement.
{"formula": "FeBON", "space_group": "Pmc2_1", "property": "orbital make-up of the electronic states", "method": {"name": "r²SCAN, with Löwdin's projections of the states", "program": "our DFT code", "known_error": "In our tests on 61 crystals, our DFT code and VASP agreed within 0.05 eV on a centre and 1 point on a share nine times in ten, but another choice of orbitals often changes a share by 10 to 60% of itself, and typically moves a centre by 0.1 eV, or by 0.3 for an early metal's d and 0.7 for a metal's p."}, "notes": ["Our DFT code projects the states on free atoms' orbitals, made orthogonal by Löwdin's method, and our own script averages over energy, so counts and shares are approximate.", "A shell's centre is the mean energy of the middle 80% of its filled states, over all its element's atoms, and its marks are the means around their 10% and 90% points. Its count includes its share of the bonds, so a formally empty shell has one too.", "Energies are from the valence-band top, and states are counted down to −12 eV. A shell may have gaps between its marks, so its centre is a mean and needn't be a level. Weight in a distant band can pull a mark far out, and the centre too.", "The shares of the highest filled and the lowest empty state are means over any states that are degenerate with them. Those within 0.3 eV can differ, since a flatter band nearby can outweigh that state.", "The rest of the states lies in shells that aren't named, such as most elements' outer s, or in no orbital, as between the atoms. Most metals' empty p shells aren't projected on, so their neighbours' counts and shares take in part of that weight.", "The remaining notes are on the crystal's structure and ground state.", "r²SCAN can choose the wrong magnetic order, or give one to a crystal that really has none."], "caution": "Some of these results are doubtful; see the notes after them.", "values": {"filled_shells": {"Fe 3d": {"electrons_per_atom": 6.3, "centre_eV": -3.32, "lower_mark_eV": -6.0, "upper_mark_eV": -0.8}, "B 2p": {"electrons_per_atom": 1.2, "centre_eV": -7.36, "lower_mark_eV": -10.0, "upper_mark_eV": -3.8}, "O 2p": {"electrons_per_atom": 4.9, "centre_eV": -6.34, "lower_mark_eV": -10.0, "upper_mark_eV": -2.6}, "N 2p": {"electrons_per_atom": 4.3, "centre_eV": -5.11, "lower_mark_eV": -8.8, "upper_mark_eV": -1.8}}, "shares_within_0.3_eV_of_the_valence_band_top_percent": {"Fe 3d": 83, "N 2p": 8, "O 2p": 3, "B 2p": 1, "the rest": 5}, "shares_within_0.3_eV_of_the_conduction_band_bottom_percent": {"Fe 3d": 86, "N 2p": 2, "B 2p": 2, "O 2p": 1, "the rest": 8}, "shares_of_the_highest_filled_state_percent": {"Fe 3d": 79, "N 2p": 13, "O 2p": 3, "B 2p": 1, "the rest": 4}, "shares_of_the_lowest_empty_state_percent": {"Fe 3d": 86, "B 2p": 3, "N 2p": 2, "O 2p": 1, "the rest": 8}}, "structure": {"cell": {"a": 2.63, "b": 5.542, "c": 4.428}, "sites": [["Fe", "2a", 0, 0.1261, 0], ["B", "2b", 0.5, 0.3608, 0.4944], ["O", "2b", 0.5, 0.4012, 0.1504], ["N", "2a", 0, 0.2228, 0.5695]], "relaxed_in": "r²SCAN", "starting_structure": "a calculated one from the Open Quantum Materials Database"}, "ground_state": {"method": "r²SCAN", "program": "our DFT code", "energy_above_hull_meV_per_atom": null, "magnetic_order": "antiferromagnetic"}, "notes_on_the_results": {"notes": ["What a shell has below the lowest energy that is counted, as in the 2s bands of N, O and F, is left out, so its count can be short. That limit may run through a band here, so the marks and centres of B 2p and O 2p may depend on it.", "The remaining notes are on the crystal's structure and ground state.", "Without a U, the gap in r²SCAN of a compound with moments on an open d shell can be several times too narrow.", "The d electrons can settle in several states here, and a plain start needn't reach the lowest. So after a first relaxation and search of the magnetic orders, our DFT code searched for it, on coarse settings and with no symmetry imposed. The r²SCAN structure and order were then found again, starting from that search's orbitals, which may have less symmetry than the structure that is given. A lower state may still exist, as in a larger cell. The crystal isn't compared with competing phases, since their orbitals weren't searched in that way."]}, "run_times": {"this_property": ["Our DFT code, r²SCAN single point with density of states (16 atoms, 231 k-points, 1,365-point k-mesh for the density of states, spin-polarised): 17 min on 4 vCPUs (Intel Xeon)."]}}